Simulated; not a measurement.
{"formula": "Bi2ZnO4", "space_group": "C2/m", "property": "relaxed structure and formation energy", "method": {"name": "r²SCAN+rVV10", "program": "dft", "known_error": "On layered crystals in our tests, it missed measured formation enthalpies by 0.08 eV per atom and volumes by 1.9% on average. Its competing phases and elements may have used one too. Put on one zero, their energies agreed within 0.13 meV per atom in nine of ten, but about one magnetic run in fifty ended in another state."}, "notes": ["A learned potential took the relaxation's first steps, and DFT finished it. No distortion of lower symmetry was looked for, except any that an order of spins or orbitals brings, so the crystal may be unstable against one.", "The values with spin–orbit coupling rest on a further run, with no atom moved. All the others leave it out. In our tests on four compounds of Pb, formation energies lay 0.12 eV per atom below measured enthalpies on average without the coupling, and 0.03 below with it.", "The hull is built from a list of measured and predicted phases of these elements, in the same method. Most of those were relaxed by a learned potential and then loosely by DFT, which in a few left the potential's cell as it was.", "Without spin–orbit coupling, which lowers free atoms of Tl, Pb, Bi and Po, the cohesive energy is too high.", "A label such as O1 counts that element's sites, in the structure's order.", "The formation energy is relative to rhombohedral Bi, hcp Zn and O₂ molecules.", "The gap of an oxide of Zn, Cd, In or tetravalent Sn in r²SCAN+rVV10 is often half the real one."], "caution": "Some of these results are doubtful; see the notes after them.", "structure": {"cell": {"a": 10.231, "b": 3.401, "c": 6.598, "beta": 116.24}, "sites": [["Bi", "4i", 0.1994, 0, 0.7242], ["Zn", "2a", 0, 0, 0], ["O", "4i", 0.17, 0, 0.3027], ["O", "4i", 0.3763, 0, 0.0579]], "relaxed_in": "r²SCAN+rVV10", "before_relaxation": {"source": "a calculated one from the Alexandria database", "space_group": "C2/c", "cell": {"a": 12.54, "b": 3.531, "c": 10.804, "beta": 112.1}, "sites": [["Bi", "8f", 0.137, 0.2297, 0.0893], ["Zn", "4e", 0, 0.629, 0.25], ["O", "8f", 0.0382, 0.2573, 0.4146], ["O", "8f", 0.1473, 0.267, 0.7276]]}}, "values": {"formation_energy_eV_per_atom": -1.381, "energy_above_hull_meV_per_atom": 57, "cohesive_energy_eV_per_atom": 3.98, "band_gap_eV": 2.15, "gap_is_direct": false, "least_direct_gap_eV": 2.45, "density_g_per_cm3": 8.83, "volume_Å3_per_atom": 14.71, "magnetic_order": "none", "formation_energy_with_spin_orbit_eV_per_atom": -1.264, "band_gap_with_spin_orbit_eV": 2.07, "least_direct_gap_with_spin_orbit_eV": 2.38, "dimensions_of_bonding": 3, "is_polar": false, "nearest_neighbours_Å": {"Zn–O": 1.99, "Bi–O": 2.14}, "neighbours": {"Bi": "6 O (3 at 2.14 to 2.22 and 3 at 2.56 to 2.66 Å)", "Zn": "6 O (2 at 1.99 and 4 at 2.25 Å, the nearest two 180° apart) [ZnO₆ octahedron, uneven bonds, angles 82 to 98°]", "O1": "1 Zn at 1.99 Å and 3 Bi (2 at 2.22 and 1 at 2.66 Å)", "O2": "3 Bi (1 at 2.14 and 2 at 2.56 Å) and 2 Zn at 2.25 Å"}, "shortest_distances_of_other_pairs_Å": {"Bi–Zn": 3.27, "Bi–Bi": 3.4, "Zn–Zn": 3.4}, "lowest_mixture_of_other_formulas": [{"formula": "Bi2O3", "space_group": "P2_1/c", "share_of_atoms": 0.714, "formation_energy_eV_per_atom": -1.346, "structure_is_from": "the Materials Project"}, {"formula": "ZnO", "space_group": "P6_3mc", "share_of_atoms": 0.286, "formation_energy_eV_per_atom": -1.665, "structure_is_from": "the Materials Project"}], "energy_above_that_mixture_meV_per_atom": 57}, "notes_on_the_results": {"notes": ["The crystal's relaxation moved far from the starting structure.", "The crystal's relaxation began in space group C2/c with 14 atoms in the primitive cell, and ended within 0.03 Å of the higher symmetry of space group C2/m.", "Through its 6 O, Bi shares edges with 6 Bi and 3 Zn, and corners with 3 Zn. Through its 6 O, Zn shares edges with 6 Bi and 2 Zn, and corners with 6 Bi.", "The strongest bonds, judged by their lengths, form a three-dimensional network, which would be layers without the Bi–O bonds of 2.66 Å or more.", "Another structure of this formula, one built by analogy with a form of ZnSb₂O₄, in space group P4_2/mbc, lies 2 meV per atom below the crystal, which counts as a tie, and its volume is about 7% larger.", "No moments survive from a start with parallel spins.", "The band gap is indirect, from the zone-boundary point k = (1, 0, −0.5) to the zone-boundary point k = (1, 0, 0). The least direct gap lies at the zone-boundary point k = (1, 0, 0). Here k is in the reciprocal axes of the conventional cell."]}, "run_times": {"relaxation_and_ground_state": ["The learned potential PET-MAD, first guess at the structure, which DFT may not use (14 atoms): 17 s on 4 vCPUs (Intel Xeon).", "r²SCAN+rVV10 single point, 3 runs: from 4 s (7 atoms, 60 k-points) to 34 s (14 atoms, 54 k-points, spin-polarised) on 4 vCPUs, summing to 47 s.", "r²SCAN+rVV10 relaxation, 4 runs: from 7 s (14 atoms, 54 k-points, 2 steps) to 14 s (14 atoms, 54 k-points, 9 steps) on 4 vCPUs, summing to 42 s.", "r²SCAN+rVV10 relaxation (14 atoms, 225 k-points, 2 steps): 11 s on 16 vCPUs (Intel Xeon).", "r²SCAN+rVV10 single point with band energies, 3 runs (7 atoms, 108 k-points): from 4 s (bands at 31 k-points) to 6 s (bands at 178 k-points) on 4 vCPUs (AMD EPYC 9R45), summing to 14 s.", "r²SCAN+rVV10+SOC single point with band energies (7 atoms, 60 k-points, bands at 12 k-points): 6 s on 4 vCPUs (AMD EPYC 9R45).", "Together these used 11 vCPU-minutes."]}}